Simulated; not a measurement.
{"formula": "Pt2Si3", "space_group": "P6_3/mmc", "property": "electron–phonon coupling and superconductivity", "method": {"name": "An attempt at harmonic phonons and their coupling to the electrons by linear response in r²SCAN, without spin–orbit coupling", "program": "dft", "known_error": "In our tests, several metals that have been made had an imaginary phonon in PBEsol, and of the 48 that didn't, three had one in r²SCAN."}, "structure": {"cell": {"a": 3.91, "c": 12.011}, "sites": [["Pt", "4f", "1/3", "2/3", 0.1369], ["Si", "2b", 0, 0, 0.25], ["Si", "4f", "1/3", "2/3", 0.5648]], "relaxed_in": "r²SCAN", "starting_structure": "a calculated one from the Materials Project"}, "values": {"electron_phonon_coupling_lambda": null, "superconducting_temperature_K": null}, "measured": ["The measured superconducting critical temperature is about 4.2 K, the onset of a transition complete below 3.6 K, on a film (Tsaur et al., Journal of Applied Physics, 1980)."], "ground_state": {"method": "r²SCAN", "program": "dft", "energy_above_hull_meV_per_atom": 17, "magnetic_order": "none"}, "notes_on_the_results": {"notes": ["No value is given. In r²SCAN it has an imaginary harmonic phonon, of 3.5i meV at Γ. The crystal may distort, or be held by its atoms' own motion, or the functional may be wrong. A mode this small can also come from too few k-points. Over the two modes of that frequency, Pt has 68% of the atoms' mean square displacement and Si 32%. That displacement is 100% in the plane of a and b. Of the mean square motion between Pt and its nearest neighbours (Si), 20% is along the bonds and the rest across them. The run stops at the first phonon past about 2.5i meV, so any that it hadn't reached may be more strongly imaginary. Spin–orbit coupling is left out, which may matter with Pt."]}, "run_times": {"this_property": ["r²SCAN single point, 2 runs (10 atoms): 9 s (72 k-points) and 14 s (676 k-points) on 4 vCPUs (AMD EPYC).", "r²SCAN relaxation (10 atoms, 300 k-points, 3 steps): 13 s on 4 vCPUs (AMD EPYC).", "r²SCAN DFPT electron–phonon coupling with its ground state, Boltzmann resistivity and Eliashberg equations, stopped early after an imaginary phonon (10 atoms, 243 k-points, 9-point q-mesh): 2.1 min on 60 vCPUs (Intel Xeon).", "Together these used 2.2 vCPU-hours."]}}